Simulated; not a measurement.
{"formula": "Sr4PdO6", "space_group": "R-3c", "property": "infrared spectrum", "method": {"name": "r²SCAN, from the harmonic vibrations at Γ and the Born charges", "program": "dft", "known_error": "In our tests of r²SCAN on 200 measured infrared and Raman lines of 41 crystals, half of the frequencies were within 1.6% and nine in ten within 7%, soft ones worst, but no intensity was compared with a measurement."}, "notes": ["By symmetry, the optical modes are 4A1g + 10Eg, seen in Raman spectra alone; 6A2u + 11Eu, seen in infrared spectra alone; and 5A1u + 6A2g, seen in neither.", "The lines are at their harmonic, transverse frequencies. Stability away from Γ wasn't calculated. Intensities are areas, averaged over directions and for a mole of the formula as it's written. A relative one has the largest as 100, and is null where symmetry forbids the line. Brackets give the direction of the field that is absorbed. Only the main shares of the kinetic energy are given. A line with no motion named may still stretch bonds.", "The remaining notes are on the crystal's structure and ground state.", "In our tests on compounds of Rh, Ir, Pd, Pt or Au with oxygen or a halogen, the gap in r²SCAN was typically 30 to 50% narrower than HSE06's, which may itself be too wide."], "structure": {"cell": {"a": 9.724, "c": 11.901}, "sites": [["Sr", "6a", 0, 0, 0.25], ["Sr", "18e", 0.3696, 0, 0.25], ["Pd", "6b", 0, 0, 0], ["O", "36f", 0.0271, 0.1848, 0.4004]], "relaxed_in": "r²SCAN", "starting_structure": "a calculated one from the Materials Project"}, "values": {"infrared_active_lines": 17, "strongest_line_cm-1": 449, "its_intensity_km_per_mol": 1886, "total_intensity_km_per_mol": 6375, "highest_polar_longitudinal_frequency_cm-1": 566, "lines": [{"frequency_cm-1": 81, "symmetry": "Eg", "relative_intensity": null, "raman_active": true, "kinetic_energy": "Sr 87%"}, {"frequency_cm-1": 105, "symmetry": "A1g", "relative_intensity": null, "raman_active": true, "kinetic_energy": "Sr 99%"}, {"frequency_cm-1": 109, "symmetry": "Eu (⊥ c)", "relative_intensity": 6, "raman_active": false, "kinetic_energy": "Sr 93%"}, {"frequency_cm-1": 113, "symmetry": "Eg", "relative_intensity": null, "raman_active": true, "kinetic_energy": "Sr 99%"}, {"frequency_cm-1": 115, "symmetry": "A2g", "relative_intensity": null, "raman_active": false, "kinetic_energy": "Sr 97%"}, {"frequency_cm-1": 129, "symmetry": "A2u (∥ c)", "relative_intensity": 1, "raman_active": false, "kinetic_energy": "Sr 90%"}, {"frequency_cm-1": 134, "symmetry": "A2u (∥ c)", "relative_intensity": 8, "raman_active": false, "kinetic_energy": "Sr 77%, Pd 16%"}, {"frequency_cm-1": 135, "symmetry": "Eu (⊥ c)", "relative_intensity": 10, "raman_active": false, "kinetic_energy": "Sr 69%, Pd 21%"}, {"frequency_cm-1": 154, "symmetry": "A1u", "relative_intensity": null, "raman_active": false, "kinetic_energy": "Sr 99%"}, {"frequency_cm-1": 156, "symmetry": "Eu (⊥ c)", "relative_intensity": 10, "raman_active": false, "kinetic_energy": "Pd 62%, O 34%", "motion": "shifts PdO₆ groups"}, {"frequency_cm-1": 159, "symmetry": "Eg", "relative_intensity": null, "raman_active": true, "kinetic_energy": "Sr 99%"}, {"frequency_cm-1": 161, "symmetry": "A2g", "relative_intensity": null, "raman_active": false, "kinetic_energy": "Sr 96%"}, {"frequency_cm-1": 169, "symmetry": "Eu (⊥ c)", "relative_intensity": 9, "raman_active": false, "kinetic_energy": "Sr 95%"}, {"frequency_cm-1": 183, "symmetry": "A1u", "relative_intensity": null, "raman_active": false, "kinetic_energy": "Pd 69%, O 31%", "motion": "shifts PdO₆ groups"}, {"frequency_cm-1": 186, "symmetry": "Eu (⊥ c)", "relative_intensity": 38, "raman_active": false, "kinetic_energy": "Sr 70%, O 15%"}, {"frequency_cm-1": 195, "symmetry": "Eg", "relative_intensity": null, "raman_active": true, "kinetic_energy": "Sr 97%"}, {"frequency_cm-1": 198, "symmetry": "A2g", "relative_intensity": null, "raman_active": false, "kinetic_energy": "O 97%", "motion": "turns PdO₆ groups"}, {"frequency_cm-1": 224, "symmetry": "A1g", "relative_intensity": null, "raman_active": true, "kinetic_energy": "O 99%", "motion": "turns PdO₆ groups"}, {"frequency_cm-1": 225, "symmetry": "A2g", "relative_intensity": null, "raman_active": false, "kinetic_energy": "Sr 93%"}, {"frequency_cm-1": 234, "symmetry": "A2u (∥ c)", "relative_intensity": 34, "raman_active": false, "kinetic_energy": "Sr 58%, O 21%, Pd 20%"}, {"frequency_cm-1": 262, "symmetry": "Eg", "relative_intensity": null, "raman_active": true, "kinetic_energy": "O 97%", "motion": "turns PdO₆ groups"}, {"frequency_cm-1": 273, "symmetry": "A2u (∥ c)", "relative_intensity": 0, "raman_active": false, "kinetic_energy": "O 97%", "motion": "bends PdO₆ groups"}, {"frequency_cm-1": 293, "symmetry": "Eg", "relative_intensity": null, "raman_active": true, "kinetic_energy": "O 91%", "motion": "turns PdO₆ groups"}, {"frequency_cm-1": 310, "symmetry": "A1u", "relative_intensity": null, "raman_active": false, "kinetic_energy": "O 97%", "motion": "bends PdO₆ groups"}, {"frequency_cm-1": 321, "symmetry": "Eu (⊥ c)", "relative_intensity": 6, "raman_active": false, "kinetic_energy": "O 83%, Pd 17%", "motion": "bends PdO₆ groups"}, {"frequency_cm-1": 338, "symmetry": "Eu (⊥ c)", "relative_intensity": 5, "raman_active": false, "kinetic_energy": "O 90%", "motion": "bends PdO₆ groups"}, {"frequency_cm-1": 356, "symmetry": "Eg", "relative_intensity": null, "raman_active": true, "kinetic_energy": "O 96%", "motion": "bends PdO₆ groups"}, {"frequency_cm-1": 371, "symmetry": "Eu (⊥ c)", "relative_intensity": 0, "raman_active": false, "kinetic_energy": "O 96%", "motion": "bends PdO₆ groups"}, {"frequency_cm-1": 386, "symmetry": "A2g", "relative_intensity": null, "raman_active": false, "kinetic_energy": "O 90%", "motion": "bends PdO₆ groups"}, {"frequency_cm-1": 387, "symmetry": "Eg", "relative_intensity": null, "raman_active": true, "kinetic_energy": "O 100%", "motion": "bends PdO₆ groups"}, {"frequency_cm-1": 396, "symmetry": "A2u (∥ c)", "relative_intensity": 26, "raman_active": false, "kinetic_energy": "O 89%", "motion": "bends PdO₆ groups"}, {"frequency_cm-1": 402, "symmetry": "Eu (⊥ c)", "relative_intensity": 0, "raman_active": false, "kinetic_energy": "O 97%", "motion": "bends PdO₆ groups"}, {"frequency_cm-1": 431, "symmetry": "A2u (∥ c)", "relative_intensity": 61, "raman_active": false, "kinetic_energy": "O 65%, Pd 32%", "motion": "stretches Pd–O antisymmetrically"}, {"frequency_cm-1": 445, "symmetry": "A1g", "relative_intensity": null, "raman_active": true, "kinetic_energy": "O 100%", "motion": "bends PdO₆ groups"}, {"frequency_cm-1": 449, "symmetry": "Eu (⊥ c)", "relative_intensity": 100, "raman_active": false, "kinetic_energy": "O 69%, Pd 29%", "motion": "stretches Pd–O antisymmetrically"}, {"frequency_cm-1": 470, "symmetry": "A1u", "relative_intensity": null, "raman_active": false, "kinetic_energy": "O 73%, Pd 27%", "motion": "stretches Pd–O antisymmetrically"}, {"frequency_cm-1": 482, "symmetry": "A1u", "relative_intensity": null, "raman_active": false, "kinetic_energy": "O 99%", "motion": "bends PdO₆ groups"}, {"frequency_cm-1": 484, "symmetry": "Eg", "relative_intensity": null, "raman_active": true, "kinetic_energy": "O 100%", "motion": "stretches Pd–O antisymmetrically"}, {"frequency_cm-1": 502, "symmetry": "Eg", "relative_intensity": null, "raman_active": true, "kinetic_energy": "O 100%", "motion": "stretches Pd–O antisymmetrically"}, {"frequency_cm-1": 503, "symmetry": "Eu (⊥ c)", "relative_intensity": 26, "raman_active": false, "kinetic_energy": "O 81%, Pd 18%", "motion": "stretches Pd–O antisymmetrically"}, {"frequency_cm-1": 518, "symmetry": "A2g", "relative_intensity": null, "raman_active": false, "kinetic_energy": "O 99%", "motion": "stretches Pd–O symmetrically"}, {"frequency_cm-1": 533, "symmetry": "A1g", "relative_intensity": null, "raman_active": true, "kinetic_energy": "O 100%", "motion": "stretches Pd–O symmetrically"}]}, "ground_state": {"method": "r²SCAN", "program": "dft", "energy_above_hull_meV_per_atom": 0, "magnetic_order": "none"}, "notes_on_the_results": {"notes": ["The Born charges, as means over directions and each element's atoms, are 2.56 for Sr, 2.22 for Pd and −2.08 for O."]}, "run_times": {"this_property": ["r²SCAN DFPT Γ-point phonons, permittivity and Born charges with their ground state (22 atoms, 54 k-points, 54-point k-mesh for the density and further k-points of its own for the field's response): 60 s on 16 vCPUs (AMD EPYC)."]}}